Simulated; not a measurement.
{"formula": "La2CuSb4", "space_group": "P-4m2", "property": "electric field gradients and quadrupole couplings", "method": {"name": "r²SCAN+rVV10", "program": "dft", "known_error": "In our tests on 74 crystals, 83 quadrupole couplings of various elements lay typically 10% from the measured ones, and within 25% four times in five, though small ones can be far off."}, "notes": ["The gradients are for atoms at rest. Vzz is the tensor's principal value of largest size. A coupling is the size of eQVzz/h, for the isotope's tabulated quadrupole moment Q (Stone, IAEA, INDC(NDS)-0833, 2021). A site's number counts its element's sites in the structure's order.", "Spin–orbit coupling is left out, which can move the gradients at and beside Sb. In our tests it moved some heavy elements' by next to nothing, and Bi's in Bi₂Se₃ by over half."], "caution": "Some of these results are doubtful; see the notes after them.", "structure": {"cell": {"a": 4.412, "c": 9.921}, "sites": [["La", "2g", 0, 0.5, 0.2364], ["Cu", "1a", 0, 0, 0], ["Sb", "1c", 0.5, 0.5, 0.5], ["Sb", "1d", 0, 0, 0.5], ["Sb", "2g", 0, 0.5, 0.8686]], "relaxed_in": "r²SCAN+rVV10", "starting_structure": "a calculated one from the Alexandria database"}, "values": {"sites": {"La": {"Vzz_1e21_V_per_m2": -2.41, "asymmetry": 0.59, "isotope": "139La", "quadrupole_coupling_size_MHz": 12.0, "highest_NQR_line_MHz": 2.48}, "Cu": {"Vzz_1e21_V_per_m2": 0.79, "asymmetry": 0.0, "Vzz_axis": "along c", "isotope": "63Cu", "quadrupole_coupling_size_MHz": 4.2, "highest_NQR_line_MHz": 2.1}, "Sb1": {"Vzz_1e21_V_per_m2": -43.1, "asymmetry": 0.0, "isotope": "121Sb", "quadrupole_coupling_size_MHz": 566, "highest_NQR_line_MHz": 170}, "Sb2": {"Vzz_1e21_V_per_m2": -42.4, "asymmetry": 0.0, "isotope": "121Sb", "quadrupole_coupling_size_MHz": 557, "highest_NQR_line_MHz": 167}, "Sb3": {"Vzz_1e21_V_per_m2": 13.6, "asymmetry": 0.79, "isotope": "121Sb", "quadrupole_coupling_size_MHz": 178, "highest_NQR_line_MHz": 48.7}}}, "ground_state": {"method": "r²SCAN+rVV10", "program": "dft", "energy_above_hull_meV_per_atom": 6, "magnetic_order": "none"}, "notes_on_the_results": {"notes": ["At Cu, a coarser mesh of k-points changes the gradient by 8%.", "By Löwdin's projections, Cu's d orbitals hold 9.71 electrons, and dxy + dx²−y² − (dxz + dyz)/2 − dz² is −0.03, with z along the axis of Vzz. These counts move charge from anions to cations, so they compare only between sites with like neighbours, and to about 0.03 electron. A positive imbalance makes Vzz more positive, but uneven p orbitals, which aren't counted, often outweigh it.", "At La, Sb1, Sb2 and Sb3, a coarser mesh of k-points may change the gradient by up to a quarter, or by 0.04 × 10²¹ V/m² where it is small."]}, "run_times": {"this_property": ["r²SCAN+rVV10 single point with electric field gradients, 2 runs (7 atoms): 16 s (968 k-points) and 26 s (2,028 k-points) on 16 vCPUs (AMD EPYC).", "r²SCAN+rVV10 single point (7 atoms, 486 k-points): 42 s on 4 vCPUs (AMD EPYC).", "Together these used 14 vCPU-minutes."]}}